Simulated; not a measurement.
{"formula": "CuHg2AlSe4", "space_group": "I-4", "property": "point defect", "of": {"defect": "La on Hg's site", "site": ["Hg", "2c", 0, 0.5, 0.25]}, "method": {"name": "r²SCAN+rVV10 supercell at one k-point, searched from several starting structures in PBEsol, corrected for its size, and set against HSE06's band edges", "program": "VASP 6.6.1, with our DFT code for the band edges and the permittivity, and pydefect 0.10.1 for the correction", "known_error": "Twenty donors' levels were 0.15 eV from measured ones on average, but the seven deeper than 0.1 eV were 0.4 off and the worst 1.4; formation energies were 0.5 eV off for Schottky and Frenkel pairs, nearly all in halides, and a like calculation of neutral oxygen vacancies was 0.8 eV off."}, "notes": ["The remaining notes are on the crystal's structure and ground state.", "r²SCAN+rVV10 puts Cu's and Ag's filled d levels too high, so such a compound's gap is typically 0.6 to 1.1 eV too narrow, and can close."], "caution": "Some of these results are doubtful; see the notes after them.", "values": {"host_band_gap_eV": 0.87, "stable_charges": [1, 0], "transition_levels": [{"charges": "+1/0", "above_valence_band_eV": 0.87, "below_conduction_band_eV": 0.0, "kind": "shallow donor"}], "formation_energy_with_fermi_level_at_valence_band_top_eV": {"+1": 0.72, "0": 1.59}, "formation_energy_with_fermi_level_in_mid_gap_eV": 1.16, "growth_for_these_energies": {"favours_the_defect": "most", "chemical_potentials_from_elements_at_0_K_eV": {"La": -5.15, "Hg": 0.0}, "in_equilibrium_with": ["the phases into which the crystal would decompose, in its place", "elemental Hg", "solid HgSe from the Materials Project", "solid CuAlSe₂ from the Materials Project", "solid La₉Al₅Se₂₁ from the Materials Project", "solid LaCuSe₂ from the Materials Project"]}}, "structure": {"cell": {"a": 5.887, "c": 11.466}, "sites": [["Cu", "2a", 0, 0, 0], ["Hg", "2b", 0, 0, 0.5], ["Hg", "2c", 0, 0.5, 0.25], ["Al", "2d", 0, 0.5, 0.75], ["Se", "8g", 0.21, 0.2506, 0.8758]], "relaxed_in": "r²SCAN+rVV10", "starting_structure": "a calculated one from the Alexandria database"}, "ground_state": {"method": "r²SCAN+rVV10", "program": "our DFT code", "energy_above_hull_meV_per_atom": 7, "magnetic_order": "none"}, "notes_on_the_results": {"notes": ["Charges from +1 to −1 were calculated, in a supercell of 48 atoms whose images lie 10.9 Å apart. There, at one mean-value k-point, away from Γ, VASP relaxed twelve defect structures with PBEsol, and then, with r²SCAN+rVV10, the best at each charge that the defect held. A relaxation stops, often at its first step in the second functional, once it is predicted to gain under 4 meV more in the first or 8 meV in the second, and that gain is counted. One that runs out of steps may have up to 50 meV left. The size correction (after Kumagai and Oba) uses a static permittivity of 16.1 to 18.8 by axis, from our DFT code's perturbation theory with r²SCAN. That functional gives this crystal a direct gap of only 0.18 eV, so the permittivity is a rough one, from a coarse k-mesh that avoids the points of high symmetry. Of two sites it is on the one that is lowest at a charge of +1, by 0.15 eV in PBEsol. Its other charges were started only there, and on another site its levels may differ.", "Aligned by the mean electrostatic potential, HSE06's valence-band top lies 0.49 eV below r²SCAN+rVV10's, and its conduction-band bottom 0.23 eV above r²SCAN+rVV10's, whose gap is 0.16 eV with the supercell's settings. These values leave out spin–orbit coupling, which narrows the ground state's gap by 0.05 eV. Unless it is said below, a deep level stays put while those edges move, so its depth changes by that edge's shift.", "The level (+1/0) is shallow: no deeper state of its electron was found by a search that began in PBEsol, and a hydrogen-like model with a calculated band mass of 0.075 free-electron masses binds it by under 0.01 eV.", "At a charge of +1, it has 4 Se at 2.87 Å, where Hg had 4 Se at 2.68 Å.", "These energies put the crystal 7 meV per atom above its competing phases of other formulas, which is within the functional's error, so it is taken as level with them, which narrows the chemical potentials' range or fixes them.", "Where La has a partly filled d or f shell, its levels are less sure, since r²SCAN misplaces such a shell. At a charge of −1 the extra electrons spread widely from each of the search's usual starting structures that settled in PBEsol, whose conduction band lies too low. So four distorted starting structures were relaxed again at a k-point where that band lies 0.45 eV higher. The lowest structure that kept those electrons localised was relaxed in r²SCAN+rVV10 at the usual k-point, and kept them there too.", "With the Fermi level at the valence-band top, the formation energy is 3.45 eV at a charge of −1. By these runs that charge is never stable, and in a larger cell the defect may not keep it.", "With so narrow a gap in r²SCAN the bands are far from parabolic, so the band mass is rough, and so is a shallow level's depth. Only the nearest neighbours are listed, so longer bonds may be left out."]}, "run_times": {"this_property": ["Our DFT code, r²SCAN single point, 2 runs (8 atoms): 8 s (4×4×4 k-mesh) and 17 s (200 k-points) on 4 vCPUs (AMD EPYC).", "Our DFT code, r²SCAN single point with band energies, 4 runs (8 atoms): from 13 s (128 k-points, bands at 3 k-points) to 29 s (128 k-points, bands at 97 k-points) on 4 vCPUs (AMD EPYC), summing to 69 s.", "Our DFT code, HSE06 single point with band energies, 2 runs (8 atoms, 75 k-points): 59 s (bands at 1 k-point) and 81 s (bands at 3 k-points) on 16 vCPUs (AMD EPYC).", "Our DFT code, HSE06 single point (8 atoms, 75 k-points): 58 s on 16 vCPUs (AMD EPYC).", "Our DFT code, r²SCAN DFPT permittivity and Born charges with their ground state (8 atoms, 4×4×4 k-mesh): 3.1 min on 16 vCPUs (AMD EPYC).", "Our DFT code, r²SCAN DFPT Γ-point phonons with their ground state (8 atoms, 4×4×4 k-mesh): 12 min on 16 vCPUs (AMD EPYC).", "pydefect, finite-size charge corrections, 12 runs: 2 to 3 s each on 4 vCPUs, summing to 27 s.", "Its runs, timed or not, include those on the perfect crystal, and any on an element, but not those behind its hull of competing phases."]}}